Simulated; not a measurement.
{"formula": "Tb2Sn2O7", "space_group": "Fd-3m", "property": "surface energy and band edges", "of": {"face": "(1 1 0)", "terminations": ["TbSnO3, with 2 O at 1.56 Å beneath it as cut", "2 O, with TbSn at 0.28 Å beneath it as cut"]}, "method": {"name": "r²SCAN on a slab, with HSE06 for the band edges that are marked so", "program": "our DFT code", "known_error": "We haven't tested such a face's values against measurement."}, "notes": ["The surface stress is rough: in our test on one face of a metal, it went from 0.8 to 1.9 N/m with the mesh and the thickness.", "The cut breaks 10.4 Tb–O (2.26 to 2.50 Å) and 7.8 Sn–O (2.05 Å) bonds per nm², for the two new faces together.", "The slab's two sides differ, so its energy and stress are their means, and any pair of numbers is in the order of the terminations.", "The slab is bare and stoichiometric. A learned potential (PET-OMat) chose its cut and starting positions, from which r²SCAN relaxed it, with its middle held. A reconstruction may have been missed.", "The values leave out spin–orbit coupling.", "The remaining notes are on the crystal's structure and ground state.", "Tb is calculated as trivalent, with its 4f electrons held in the core, so their moment and levels are left out. Its PAW file is pslibrary's, regenerated with an added f projector that was set by agreement with VASP.", "Tb's filled 4f level can really lie above the anions' bands, and narrow the gap greatly.", "The gap in r²SCAN is usually too narrow, unless a real 4f level lies inside it.", "The ground state's values with spin–orbit coupling are our DFT code's without it, plus the changes that VASP finds in r²SCAN, since our DFT code can't add it with our PAW files that hold 4f electrons in the core."], "caution": "Some of these results are doubtful; see the notes after them.", "structure": {"origin_choice": 2, "cell": {"a": 10.417}, "sites": [["Tb", "16c", 0, 0, 0], ["Sn", "16d", 0.5, 0.5, 0.5], ["O", "8a", 0.125, 0.125, 0.125], ["O", "48f", 0.4128, 0.125, 0.125]], "relaxed_in": "r²SCAN", "starting_structure": "a calculated one from the Materials Project", "slab": {"atoms": 110, "thickness_A": 18.4, "surface_cell": {"a": 7.37, "b": 10.42, "gamma": 90.0}}}, "values": {"mean_surface_energy_J_per_m2": 1.68, "ionisation_energy_eV": null, "electron_affinity_eV": null, "mean_tensile_surface_stress_averaged_over_directions_N_per_m": 1.5, "outer_atoms_move_out_from_slab_middle_A": [{"Tb": -0.23, "Sn": 0.01, "O": {"least": -0.14, "greatest": 0.73}}, {"O": -0.02}]}, "ground_state": {"method": "r²SCAN", "program": "our DFT code", "energy_above_hull_meV_per_atom": 0, "magnetic_order_without_4f_moments": "none"}, "notes_on_the_results": {"notes": ["Once relaxed, the slab seems to have an electric field inside, which tilts its levels from one face to the other. So its levels are unreliable, and aren't given as values.", "Relaxing moves O atoms by up to 1.0 Å, so the values are of a face that has rearranged, and may no longer end as it was cut.", "The slab has no gap, because its faces have states of their own or charge passes between them. Moments or a larger reconstruction could open a gap and lower the energy."]}, "run_times": {"this_property": ["The learned potential PET-OMat, first guess at the structure, which DFT may not use (22 atoms): 12 s on 4 vCPUs (AMD EPYC).", "The learned potential PET-OMat, screening and relaxations of candidate slabs, 6 runs: from 64 s (at most 128 atoms, 1 face) to 4.2 min (at most 128 atoms, 7 faces) on 16 vCPUs, summing to 15 min.", "Our DFT code, r²SCAN single point, 25 runs: from 17 s (66 atoms, 6 k-points, cell with vacuum) to 25 min (176 atoms, 32 k-points, cell with vacuum) on 16 vCPUs, summing to 2.0 h.", "Our DFT code, r²SCAN single point, 4 runs: from 11 s (22 atoms, 36 k-points) to 24 s (44 atoms, 24 k-points) on 4 vCPUs (AMD EPYC), summing to 72 s.", "Our DFT code, r²SCAN single point, 2 runs (22 atoms): 19 s (42 k-points) and 7.2 min (896 k-points) on 4 vCPUs (Intel Xeon).", "Our DFT code, r²SCAN relaxation in a fixed cell, 3 runs (cell with vacuum): from 41 s (66 atoms, 6 k-points, 5 steps) to 2.3 min (110 atoms, 20 k-points, 7 steps) on 16 vCPUs (AMD EPYC), summing to 3.9 min.", "Our DFT code, HSE06 single point, 2 runs: 18 s (22 atoms, 16 k-points) and 2.0 h (66 atoms, 6 k-points, cell with vacuum) on 16 vCPUs (AMD EPYC).", "Our DFT code, r²SCAN single point with band energies, 2 runs (22 atoms, bands at 1 k-point): 6 s (16 k-points) and 6 s (3×3×3 k-mesh) on 4 vCPUs (AMD EPYC).", "Together these used 71 vCPU-hours.", "These runs were for 8 cuts of its faces together."]}}